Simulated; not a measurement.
{"formula": "Co2GaGe", "space_group": "P4/mmm", "property": "orbital make-up of the electronic states", "method": {"name": "r²SCAN, with Löwdin's projections of the states", "program": "our DFT code", "known_error": "In our tests on 61 crystals, our DFT code and VASP agreed within 0.05 eV on a centre and 1 point on a share nine times in ten, but another choice of orbitals often changes a share by 10 to 60% of itself, and typically moves a centre by 0.1 eV, or by 0.3 for an early metal's d and 0.7 for a metal's p."}, "notes": ["Our DFT code projects the states on free atoms' orbitals, made orthogonal by Löwdin's method, and our own script averages over energy, so counts and shares are approximate.", "A shell's centre is the mean energy of the middle 80% of its filled states, over all its element's atoms, and its marks are the means around their 10% and 90% points. Its count includes its share of the bonds, so a formally empty shell has one too.", "Energies are from the Fermi level, and states are counted down to −12 eV, or −17 for Ga 4s, Ga 4p, Ge 4s and Ge 4p. A shell may have gaps between its marks, so its centre is a mean and needn't be a level. Weight in a distant band can pull a mark far out, and the centre too.", "Densities of states are of both spins, and are converged to about 5%, except beside narrow peaks and in dips. Those at the Fermi level are averaged over about 0.1 eV, so beside a steep edge they take in its tail.", "The rest of the states lies in shells that aren't named, such as most elements' outer s, or in no orbital, as between the atoms. Most metals' empty p shells aren't projected on, so their neighbours' counts and shares take in part of that weight.", "The remaining notes are on the crystal's structure and ground state.", "r²SCAN puts the magnetic metals Cr, Fe and Co too low in energy beside many of their compounds, so one that has been made can seem unstable, most of all where that element is among its competing phases.", "r²SCAN can give a metal moments that are too large, or that the real one lacks, and can choose the wrong order."], "structure": {"cell": {"a": 4.051, "c": 2.872}, "sites": [["Co", "2e", 0, 0.5, 0.5], ["Ga", "1a", 0, 0, 0], ["Ge", "1c", 0.5, 0.5, 0]], "relaxed_in": "r²SCAN", "starting_structure": "a calculated one from the Alexandria database"}, "values": {"filled_shells": {"Co 3d": {"electrons_per_atom": 8.0, "centre_eV": -1.95, "lower_mark_eV": -4.2, "upper_mark_eV": -0.8}, "Ga 4s": {"electrons_per_atom": 1.1, "centre_eV": -7.95, "lower_mark_eV": -11.1, "upper_mark_eV": -3.9}, "Ga 4p": {"electrons_per_atom": 2.3, "centre_eV": -4.97, "lower_mark_eV": -10.6, "upper_mark_eV": -1.5}, "Ge 4s": {"electrons_per_atom": 1.3, "centre_eV": -9.95, "lower_mark_eV": -12.6, "upper_mark_eV": -4.9}, "Ge 4p": {"electrons_per_atom": 2.9, "centre_eV": -5.06, "lower_mark_eV": -9.2, "upper_mark_eV": -1.7}}, "states_at_the_fermi_level_per_eV_per_atom": 0.32, "mean_states_per_eV_per_atom_in_ranges_from_the_fermi_level": {"−1.5 to 0 eV": 1.18, "−0.3 to 0 eV": 0.38, "0 to 0.3 eV": 0.27, "0 to 1.5 eV": 0.44}, "shares_at_the_fermi_level_percent": {"Co 3d": 61, "Ge 4p": 12, "Ga 4p": 9, "Ga 4s": 6, "Ge 4s": 5, "the rest": 7}, "states_at_the_fermi_level_per_eV_per_atom_of_its_element": {"Co 3d": 0.39, "Ga 4s": 0.073, "Ga 4p": 0.11, "Ge 4s": 0.061, "Ge 4p": 0.15}}, "ground_state": {"method": "r²SCAN", "program": "our DFT code", "energy_above_hull_meV_per_atom": 90, "magnetic_order": "ferromagnetic"}, "notes_on_the_results": {"notes": ["Within 1.5 eV of the Fermi level the density of states, per eV and atom and averaged over about 0.1 eV, is highest (2.45) at the lower end of that range. Within 1.5 eV of the Fermi level it is lowest (0.16) at +0.55 eV."]}, "run_times": {"this_property": ["Our DFT code, r²SCAN single point with density of states (4 atoms, 972 k-points, 5,888-point k-mesh for the density of states, spin-polarised): 60 s on 4 vCPUs (AMD EPYC)."]}}